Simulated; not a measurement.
{"formula": "BaMgInAl2", "space_group": "Imm2", "property": "relaxed structure and formation energy", "method": {"name": "r²SCAN", "program": "dft", "known_error": "On alloys and other crystals with few anions or none in our tests, it missed measured formation enthalpies by 0.05 eV per atom and volumes by 1.5% on average. Its competing phases and elements may have used any of our builds. Put on one zero, their energies agreed within 0.13 meV per atom in nine of ten, but about one magnetic run in fifty ended in another state."}, "notes": ["A learned potential took the relaxation's first steps, and DFT finished it. No distortion of lower symmetry was looked for, except any that an order of spins or orbitals brings, so the crystal may be unstable against one.", "The hull is built from a list of measured and predicted phases of these elements, in the same method. Most of those were relaxed by a learned potential and then loosely by DFT, which in a few left the potential's cell as it was.", "The states at the Fermi level are averaged over about 0.1 eV.", "A label such as Al1 counts that element's sites, in the structure's order.", "Our list of phases has no other structure of this formula, so none was compared."], "values": {"formation_energy_eV_per_atom": -0.32, "energy_above_hull_meV_per_atom": 31, "cohesive_energy_eV_per_atom": 2.99, "band_gap_eV": 0.0, "states_at_fermi_level_per_eV_per_atom": 0.35, "unenhanced_sommerfeld_coefficient_mJ_per_K2_per_mol_of_atoms": 0.82, "density_g_per_cm3": 4.14, "volume_Å3_per_atom": 26.51, "magnetic_order": "none", "dimensions_of_bonding": 3, "is_polar": true, "nearest_neighbours_Å": {"Al–Al": 2.78, "In–Al": 2.8, "Mg–Al": 2.82, "Ba–Al": 3.59}, "neighbours": {"Ba": "8 Al (4 at 3.59, 2 at 3.76 and 2 at 3.89 Å), 4 In at 3.60 Å and 4 Mg (2 at 3.75 and 2 at 3.90 Å)", "Mg": "6 Al (2 at 2.82 and 4 at 3.31 Å), 2 In at 2.88 Å and 4 Ba (2 at 3.75 and 2 at 3.90 Å) [distorted cuboctahedron]", "In": "3 Al (1 at 2.80 and 2 at 2.92 Å), 2 Mg at 2.88 Å and 4 Ba at 3.60 Å", "Al1": "2 Al at 2.78 Å, 1 In at 2.80 Å, 2 Mg at 2.82 Å and 4 Ba at 3.59 Å", "Al2": "2 Al at 2.78 Å, 2 In at 2.92 Å, 4 Mg at 3.31 Å and 4 Ba (2 at 3.76 and 2 at 3.89 Å) [distorted cuboctahedron]"}, "lowest_mixture_of_other_formulas": [{"formula": "BaAl4", "space_group": "I4/mmm", "share_of_atoms": 0.5, "formation_energy_eV_per_atom": -0.28, "structure_is_from": "the Materials Project"}, {"formula": "BaMg2In2", "space_group": "I4/mmm", "share_of_atoms": 0.5, "formation_energy_eV_per_atom": -0.421, "structure_is_from": "the Materials Project"}], "energy_above_that_mixture_meV_per_atom": 31}, "structure": {"cell": {"a": 4.651, "b": 4.721, "c": 12.073}, "sites": [["Ba", "2a", 0, 0, 0], ["Mg", "2b", 0, 0.5, 0.2568], ["In", "2a", 0, 0, 0.6161], ["Al", "2a", 0, 0, 0.3845], ["Al", "2b", 0, 0.5, 0.7579]], "relaxed_in": "r²SCAN", "before_relaxation": {"source": "a calculated one from the Alexandria database", "space_group": "Imm2", "cell": {"a": 4.677, "b": 4.734, "c": 12.078}, "sites": [["Ba", "2a", 0, 0, 0], ["Mg", "2b", 0, 0.5, 0.2583], ["In", "2a", 0, 0, 0.6172], ["Al", "2a", 0, 0, 0.3859], ["Al", "2b", 0, 0.5, 0.7603]]}}, "notes_on_the_results": {"notes": ["The formation energy is relative to bcc Ba, hcp Mg, tetragonal In and fcc Al.", "No moments survive from a start with parallel spins."]}, "run_times": {"relaxation_and_ground_state": ["The learned potential PET-MAD, first guess at the structure, which DFT may not use (5 atoms): 16 s on 4 vCPUs (AMD EPYC).", "r²SCAN single point, 4 runs (5 atoms): from 8 s (243 k-points, light settings) to 17 s (768 k-points) on 4 vCPUs (AMD EPYC), summing to 50 s.", "r²SCAN relaxation (5 atoms, 288 k-points, 5 steps): 18 s on 4 vCPUs (AMD EPYC).", "r²SCAN single point with band energies (5 atoms, 432 k-points, bands at 258 k-points): 26 s on 4 vCPUs (AMD EPYC).", "Together these used 7.3 vCPU-minutes."]}}